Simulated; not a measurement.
{"formula": "Cu2P7", "space_group": "C2/m", "property": "pair of antisites", "of": {"defect": "Cu and P on each other's sites", "ends_as": "another defect, in which an exchanged atom lies far from the site that it was given", "charge": 0}, "method": {"name": "r²SCAN supercell, relaxed in a fixed cell", "program": "dft", "known_error": "It wasn't checked against measurement; in our tests larger cells changed it by up to 0.52 eV, and may change it by more where the two atoms aren't neighbours or leave their sites."}, "notes": ["Two nearby atoms of unlike elements, from among Cu and P, were exchanged in a supercell of 108 atoms that repeats every 12.6 Å, and all atoms were relaxed in the fixed cell.", "Only the neutral defect was calculated, though in a crystal with a gap a charged one may cost less.", "An element's sites are numbered in the order in which the structure lists them."], "values": {"energy_to_exchange_two_nearby_atoms_eV": 2.54}, "structure": {"cell": {"a": 12.646, "b": 7.243, "c": 14.646, "beta": 107.51}, "sites": [["Cu", "4i", 0.0337, 0, 0.3557], ["Cu", "4i", 0.1562, 0, 0.9669], ["Cu", "4i", 0.2813, 0, 0.5732], ["Cu", "4i", 0.3809, 0, 0.2061], ["P", "4i", 0.1042, 0, 0.796], ["P", "4i", 0.2233, 0, 0.4074], ["P", "4i", 0.3462, 0, 0.0442], ["P", "4i", 0.472, 0, 0.6445], ["P", "8j", 0.0192, 0.2538, 0.5781], ["P", "8j", 0.0924, 0.2646, 0.0181], ["P", "8j", 0.1195, 0.3425, 0.1692], ["P", "8j", 0.2017, 0.2422, 0.6225], ["P", "8j", 0.2053, 0.2346, 0.7758]], "relaxed_in": "r²SCAN", "starting_structure": "a calculated one from the Materials Project"}, "ground_state": {"method": "r²SCAN", "program": "dft", "energy_above_hull_meV_per_atom": 0, "magnetic_order": "none"}, "notes_on_the_results": {"notes": ["The cheapest pair is Cu4–P7 (3.42 Å), whose exchange takes 2.54 eV.", "The exchanged P ends 1.8 Å from the site that it was given, so the energy is that of what the swap turns into, and not of a plain pair of antisites. The distances that shorten by 0.4 Å or more, to under 3.6 Å, are 1 Cu–P from 3.42 to 2.12 Å, 1 P–P from 3.42 to 2.31 Å, 1 Cu–P from 4.07 to 3.56 Å, 1 P–P from 3.91 to 3.43 Å and 1 P–P from 4.70 to 3.58 Å. In all, 2 P move by 0.6 to 1.8 Å.", "The crystal's gap in r²SCAN is 0.80 eV, and the swap leaves 2.0 empty states in it, about 0.3 eV above the valence band.", "A learned potential (PET-OMat) gave DFT its first guesses, and found no other low minimum by pushing the atoms around this pair, leaving aside any in which it goes back. Also relaxed: Cu4–P3 (2.28 Å), 0.15 eV higher; Cu1–P2 (2.29 Å), 0.24 eV higher; Cu1–P7 (4.07 Å), 0.31 eV higher; Cu1–P5 (2.27 Å), 0.35 eV higher; Cu4–P9 (2.26 Å), 0.36 eV higher; Cu3–P4 (2.32 Å), 0.40 eV higher; Cu2–P6 (2.29 Å), 0.57 eV higher; Cu3–P8 (2.25 Å), 0.59 eV higher; Cu2–P3 (2.33 Å), 0.66 eV higher; Cu3–P2 (2.32 Å), 0.72 eV higher; Cu4–P4 (2.41 Å), 0.74 eV higher; Cu2–P7 (4.00 Å), 0.76 eV higher; and 1 more. Further pairs were relaxed only with that potential, which puts Cu2–P9 (3.49 Å), Cu2–P1 (2.39 Å), Cu1–P1 (2.38 Å) and 30 more higher, though it can misrank them. The relaxation kept any symmetry that the pair has, which may be all that stops its atoms from going back.", "The remaining notes are on the crystal's structure and ground state.", "At its size, the gap in r²SCAN is typically 20 to 40% too narrow, by our tests, and can be under half the real one."]}, "run_times": {"this_property": ["The learned potential PET-OMat, relaxations of a supercell with an antisite pair (108 atoms, 47 defect positions): 3.5 min on 16 vCPUs (AMD EPYC).", "r²SCAN relaxation in a fixed cell, 16 runs (108 atoms, 9 k-points): from 61 s (6 steps) to 7.5 min (spin-polarised, 7 steps) on 16 vCPUs, summing to 45 min.", "r²SCAN single point, 33 runs: from 27 s (36 atoms, 27 k-points) to 4.8 min (108 atoms, 9 k-points, spin-polarised) on 16 vCPUs, summing to 80 min.", "Together these used 34 vCPU-hours.", "Its runs, timed or not, include those on the perfect crystal."]}}